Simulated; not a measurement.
{"formula": "K2YGaBr6", "space_group": "R3", "property": "orbital make-up of the electronic states", "method": {"name": "r²SCAN+rVV10, with Löwdin's projections of the states", "program": "our DFT code", "known_error": "In our tests on 61 crystals, our DFT code and VASP agreed within 0.05 eV on a centre and 1 point on a share nine times in ten, but another choice of orbitals often changes a share by 10 to 60% of itself, and typically moves a centre by 0.1 eV, or by 0.3 for an early metal's d and 0.7 for a metal's p."}, "notes": ["Our DFT code projects the states on free atoms' orbitals, made orthogonal by Löwdin's method, and our own script averages over energy, so counts and shares are approximate.", "A shell's centre is the mean energy of the middle 80% of its filled states, over all its element's atoms, and its marks are the means around their 10% and 90% points. Its count includes its share of the bonds, so a formally empty shell has one too.", "Energies are from the valence-band top, and states are counted down to −17 eV. A shell may have gaps between its marks, so its centre is a mean and needn't be a level. Weight in a distant band can pull a mark far out, and the centre too.", "The shares of the highest filled and the lowest empty state are means over any states that are degenerate with them. Those within 0.3 eV can differ, since a flatter band nearby can outweigh that state.", "The rest of the states lies in shells that aren't named, such as most elements' outer s, or in no orbital, as between the atoms. Most metals' empty p shells aren't projected on, so their neighbours' counts and shares take in part of that weight.", "The d shell of Y is wide enough to take in part of the neighbours' states, so its weight in the filled states can be too high.", "These states are calculated without spin–orbit coupling, which would split Br 4p.", "The remaining notes are on the crystal's structure and ground state.", "The gap of a halide in r²SCAN+rVV10 is typically 25 to 35% too narrow, by our tests."], "values": {"filled_shells": {"K 3p": {"electrons_per_atom": 6.0, "centre_eV": -12.84, "lower_mark_eV": -12.9, "upper_mark_eV": -12.8}, "Y 4d": {"electrons_per_atom": 1.7, "centre_eV": null, "lower_mark_eV": null, "upper_mark_eV": -1.7}, "Ga 4s": {"electrons_per_atom": 1.9, "centre_eV": -2.82, "lower_mark_eV": -4.8, "upper_mark_eV": -0.2}, "Ga 4p": {"electrons_per_atom": 0.9, "centre_eV": null, "lower_mark_eV": null, "upper_mark_eV": -1.9}, "Br 4p": {"electrons_per_atom": 5.5, "centre_eV": -2.1, "lower_mark_eV": -3.2, "upper_mark_eV": -1.3}}, "shares_within_0.3_eV_of_the_valence_band_top_percent": {"Br 4p": 54, "Ga 4s": 39, "Y 4d": 3, "the rest": 4}, "shares_within_0.3_eV_of_the_conduction_band_bottom_percent": {"Y 4d": 61, "Ga 4p": 24, "Br 4p": 5, "the rest": 10}, "shares_of_the_highest_filled_state_percent": {"Br 4p": 56, "Ga 4s": 41, "Y 4d": 1, "the rest": 2}, "shares_of_the_lowest_empty_state_percent": {"Y 4d": 59, "Ga 4p": 31, "Br 4p": 2, "the rest": 8}}, "structure": {"cell": {"a": 7.928, "c": 19.338}, "sites": [["K", "3a", 0, 0, 0], ["K", "3a", 0, 0, 0.4873], ["Y", "3a", 0, 0, 0.7077], ["Ga", "3a", 0, 0, 0.2148], ["Br", "9b", 0.0125, 0.4063, 0.4519], ["Br", "9b", 0.0741, 0.7082, 0.2867]], "relaxed_in": "r²SCAN+rVV10", "starting_structure": "a calculated one from the Alexandria database"}, "ground_state": {"method": "r²SCAN+rVV10", "program": "our DFT code", "energy_above_hull_meV_per_atom": 78, "magnetic_order": "none"}, "notes_on_the_results": {"notes": ["Part of Y 4d lies far down, among the s bands, which pull its lower mark down to −13.6 eV, and can pull its centre too, which comes out at −3.63 eV, so neither is given as a value.", "Part of Ga 4p lies far down, among the s bands, which pull its lower mark down to −14.3 eV, and can pull its centre too, which comes out at −4.65 eV, so neither is given as a value.", "The highest energy at which K 3p holds most of the states is −12.74 eV, and the next band begins 7.75 eV above that."]}, "run_times": {"this_property": ["Our DFT code, r²SCAN+rVV10 single point with density of states (10 atoms, 4×4×4 k-mesh, 9×9×9 k-mesh for the density of states): 49 s on 16 vCPUs (Intel Xeon)."]}}